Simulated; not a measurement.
{"series": "On fluorinated bixbyite In₂O₃(111), with 3.4 F per nm², one In atom takes 1 of an anionic ligand in exchange for the surface's halide", "what_changes": "the ligand", "about": "These values are gathered from the members' own records, and the series may have further members that aren't given here. A pair of members is compared in the methods that have both. The methods disagree on it if two put it in opposite orders, each by more than any stated margin, and it's otherwise too close to tell if one is within that margin. Signs are counted likewise. A percentage is null where the mean size is within the margin. Agreement between methods doesn't show that they're right.", "quantities": [{"quantity": "the energy to take up the last ligand from its acid, in eV", "methods_and_checks": ["A model of a step in thermal atomic layer etching. Materials and reagents are varied systematically, so this pair needn't be a known or workable etch. Each value is the energy of its equation's right side less the left, so a large positive one is a very unfavourable step. What isn't in square brackets is a gas. Each gas is the one written molecule, though some would condense or form dimers, as those of Al and Ga do strongly. Plane-wave PAW DFT, with no zero-point terms. Learned potentials proposed the structures, r²SCAN+rVV10 converged them, and any other method is a single point on those. RPBE has no dispersion term, so can put a state that dispersion binds, as it does a large adsorbed molecule, far too high. This sort missed our check against the temperatures at which chlorosilanes and TiCl₄ begin to etch fluoride powders, which tests only an order. Over 17 cases, the energy of an atom's whole removal from one flat face in r²SCAN+rVV10 put 28 of 38 like pairs (74%) in the measured order, where the mark was 75% and chance gives 50%. Those cases rest on seven slabs, and no other ligand or sort of surface was tested. With two or more ligands on the atom, one search alone can miss a far lower form. "], "members": [{"member": "Br", "note": "[surface] + HBr → [In with 1 Br] + HF.", "r²SCAN+rVV10": -0.57, "HSE06-D3(BJ)": -0.82, "rev-vdW-DF2": -0.54, "RPBE": -0.31, "ωB97M-V": -0.6}, {"member": "CH₃", "note": "[surface] + CH₄ → [In with 1 CH₃] + HF. By a learned potential, the surface with 1 CH₃ on its In atom and 1 F fewer is metastable by about 0.6 eV.", "r²SCAN+rVV10": 2.09, "HSE06-D3(BJ)": 1.85, "rev-vdW-DF2": 1.9, "RPBE": 2.03, "ωB97M-V": 1.98}, {"member": "CH₃COO", "note": "[surface] + CH₃COOH → [In with 1 CH₃COO] + HF. By a learned potential, the surface with 1 CH₃COO on its In atom and 1 F fewer is metastable by about 0.4 eV.", "r²SCAN+rVV10": -0.18, "HSE06-D3(BJ)": -0.26, "rev-vdW-DF2": -0.07, "RPBE": 0.42, "ωB97M-V": -0.25}, {"member": "Cl", "note": "[surface] + HCl → [In with 1 Cl] + HF.", "r²SCAN+rVV10": -0.39, "HSE06-D3(BJ)": -0.57, "rev-vdW-DF2": -0.37, "RPBE": -0.18, "ωB97M-V": -0.43}, {"member": "C₂H₅", "note": "[surface] + C₂H₆ → [In with 1 C₂H₅] + HF. By a learned potential, the surface with 1 C₂H₅ on its In atom and 1 F fewer is metastable by about 1.8 eV.", "r²SCAN+rVV10": 2.08, "HSE06-D3(BJ)": 1.85, "rev-vdW-DF2": 1.89, "RPBE": 2.18, "ωB97M-V": 2.0}, {"member": "H", "note": "[surface] + H₂ → [In with 1 H] + HF. By a learned potential, the surface with 1 H on its In atom and 1 F fewer is metastable by about 2.0 eV.", "r²SCAN+rVV10": 1.66, "HSE06-D3(BJ)": 1.39, "rev-vdW-DF2": 1.45, "RPBE": 1.26, "ωB97M-V": 1.6}, {"member": "HCOO", "note": "[surface] + HCOOH → [In with 1 HCOO] + HF. By a learned potential, the surface with 1 HCOO on its In atom and 1 F fewer is metastable by about 0.5 eV.", "r²SCAN+rVV10": -0.04, "HSE06-D3(BJ)": -0.11, "rev-vdW-DF2": 0.07, "RPBE": 0.48, "ωB97M-V": -0.11}, {"member": "I", "note": "[surface] + HI → [In with 1 I] + HF.", "r²SCAN+rVV10": -0.63, "HSE06-D3(BJ)": -0.97, "rev-vdW-DF2": -0.6, "RPBE": -0.32, "ωB97M-V": -0.66}, {"member": "Me₂amd", "note": "[surface] + H(Me₂amd) → [In with 1 Me₂amd] + HF. Me₂amd is N,N'-dimethylacetamidinate. By a learned potential, the surface with 1 Me₂amd on its In atom and 1 F fewer is metastable by about 0.5 eV.", "r²SCAN+rVV10": 0.1, "HSE06-D3(BJ)": -0.02, "rev-vdW-DF2": 0.19, "RPBE": 1.24, "ωB97M-V": 0.0}, {"member": "NH₂", "note": "[surface] + NH₃ → [In with 1 NH₂] + HF.", "r²SCAN+rVV10": 0.61, "HSE06-D3(BJ)": 0.44, "rev-vdW-DF2": 0.49, "RPBE": 0.63, "ωB97M-V": 0.56}, {"member": "NMe₂", "note": "[surface] + HNMe₂ → [In with 1 NMe₂] + HF. NMe₂ is dimethylamide.", "r²SCAN+rVV10": 0.8, "HSE06-D3(BJ)": 0.65, "rev-vdW-DF2": 0.71, "RPBE": 1.32, "ωB97M-V": 0.75}, {"member": "OCH₃", "note": "[surface] + CH₃OH → [In with 1 OCH₃] + HF.", "r²SCAN+rVV10": 0.05, "HSE06-D3(BJ)": -0.01, "rev-vdW-DF2": -0.02, "RPBE": 0.26, "ωB97M-V": 0.02}, {"member": "OH", "note": "[surface] + H₂O → [In with 1 OH] + HF.", "r²SCAN+rVV10": 0.14, "HSE06-D3(BJ)": 0.09, "rev-vdW-DF2": 0.1, "RPBE": 0.21, "ωB97M-V": 0.12}, {"member": "OiPr", "note": "[surface] + iPrOH → [In with 1 OiPr] + HF. OiPr is isopropoxide.", "r²SCAN+rVV10": -0.19, "HSE06-D3(BJ)": -0.27, "rev-vdW-DF2": -0.21, "RPBE": 0.42, "ωB97M-V": -0.25}, {"member": "acac", "note": "[surface] + Hacac → [In with 1 acac] + HF. With 1 acac, 1 of the surface's own F has gone to a new site, and that state's energy includes this, on which the methods can differ much. acac is acetylacetonate.", "r²SCAN+rVV10": -0.32, "HSE06-D3(BJ)": -0.42, "rev-vdW-DF2": -0.16, "RPBE": 0.74, "ωB97M-V": -0.42}, {"member": "dmae", "note": "[surface] + Hdmae → [In with 1 dmae] + HF. dmae is 2-dimethylaminoethoxide.", "r²SCAN+rVV10": -0.72, "HSE06-D3(BJ)": -0.74, "rev-vdW-DF2": -0.62, "RPBE": 0.44, "ωB97M-V": -0.79}, {"member": "hfac", "note": "[surface] + Hhfac → [In with 1 hfac] + HF. With 1 hfac, 1 of the surface's own F has gone to a new site, and that state's energy includes this, on which the methods can differ much. hfac is hexafluoroacetylacetonate. By a learned potential, the surface with 1 hfac on its In atom and 1 F fewer is metastable by about 0.2 eV.", "r²SCAN+rVV10": -0.18, "HSE06-D3(BJ)": -0.18, "rev-vdW-DF2": 0.09, "RPBE": 1.08, "ωB97M-V": -0.23}, {"member": "tfac", "note": "[surface] + Htfac → [In with 1 tfac] + HF. With 1 tfac, 1 of the surface's own F has gone to a new site, and that state's energy includes this, on which the methods can differ much. tfac is trifluoroacetylacetonate.", "r²SCAN+rVV10": -0.26, "HSE06-D3(BJ)": -0.33, "rev-vdW-DF2": -0.04, "RPBE": 0.9, "ωB97M-V": -0.35}], "agreement": {"margin": 0.03, "all methods but RPBE": {"on_each_member's_sign": {"agree": 14, "disagree": 2, "too_close_to_tell": 2}, "on_each_pair's_order": {"agree": 135, "disagree": 7, "too_close_to_tell": 11}}, "all methods": {"on_each_member's_sign": {"agree": 9, "disagree": 7, "too_close_to_tell": 2}, "on_each_pair's_order": {"agree": 112, "disagree": 31, "too_close_to_tell": 10}}, "HSE06-D3(BJ) against r²SCAN+rVV10": {"on_each_member's_sign": {"agree": 16, "disagree": 0, "too_close_to_tell": 2}, "on_each_pair's_order": {"agree": 146, "disagree": 2, "too_close_to_tell": 5}, "mean_difference": -0.138, "mean_absolute_difference_as_percent_of_the_mean_size": 22.5, "mean_absolute_difference_in_changes_between_members_as_percent_of_their_mean_size": 11.8}, "rev-vdW-DF2 against r²SCAN+rVV10": {"on_each_member's_sign": {"agree": 15, "disagree": 2, "too_close_to_tell": 1}, "on_each_pair's_order": {"agree": 138, "disagree": 5, "too_close_to_tell": 10}, "mean_difference": 0.0117, "mean_absolute_difference_as_percent_of_the_mean_size": 18.8, "mean_absolute_difference_in_changes_between_members_as_percent_of_their_mean_size": 17.5}, "ωB97M-V against r²SCAN+rVV10": {"on_each_member's_sign": {"agree": 16, "disagree": 0, "too_close_to_tell": 2}, "on_each_pair's_order": {"agree": 147, "disagree": 0, "too_close_to_tell": 6}, "mean_difference": -0.0617, "mean_absolute_difference_as_percent_of_the_mean_size": 10.1, "mean_absolute_difference_in_changes_between_members_as_percent_of_their_mean_size": 3.3}, "RPBE against r²SCAN+rVV10": {"on_each_member's_sign": {"agree": 11, "disagree": 7}, "on_each_pair's_order": {"agree": 114, "disagree": 31, "too_close_to_tell": 8}, "mean_difference": 0.486, "mean_absolute_difference_as_percent_of_the_mean_size": 87.8, "mean_absolute_difference_in_changes_between_members_as_percent_of_their_mean_size": 60.8}}}, {"quantity": "the energy for the atom to leave with its ligands, in eV", "methods_and_checks": ["A model of a step in thermal atomic layer etching. Materials and reagents are varied systematically, so this pair needn't be a known or workable etch. Each value is the energy of its equation's right side less the left, so a large positive one is a very unfavourable step. What isn't in square brackets is a gas. Each gas is the one written molecule, though some would condense or form dimers, as those of Al and Ga do strongly. Plane-wave PAW DFT, with no zero-point terms. Learned potentials proposed the structures, r²SCAN+rVV10 converged them, and any other method is a single point on those. RPBE has no dispersion term, so can put a state that dispersion binds, as it does a large adsorbed molecule, far too high. This sort missed our check against the temperatures at which chlorosilanes and TiCl₄ begin to etch fluoride powders, which tests only an order. Over 17 cases, the energy of an atom's whole removal from one flat face in r²SCAN+rVV10 put 28 of 38 like pairs (74%) in the measured order, where the mark was 75% and chance gives 50%. Those cases rest on seven slabs, and no other ligand or sort of surface was tested. With two or more ligands on the atom, one search alone can miss a far lower form. "], "members": [{"member": "Br", "note": "[In with 1 Br] → [vacancy] + InF₂Br.", "r²SCAN+rVV10": 6.33, "HSE06-D3(BJ)": 6.01, "rev-vdW-DF2": 5.22, "RPBE": 3.36, "ωB97M-V": 6.38}, {"member": "CH₃", "note": "[In with 1 CH₃] → [vacancy] + InF₂(CH₃). By a learned potential, the surface with 1 CH₃ on its In atom and 1 F fewer is metastable by about 0.6 eV.", "r²SCAN+rVV10": 4.99, "HSE06-D3(BJ)": 4.61, "rev-vdW-DF2": 3.98, "RPBE": 2.24, "ωB97M-V": 5.04}, {"member": "CH₃COO", "note": "[In with 1 CH₃COO] → [vacancy] + InF₂(CH₃COO). By a learned potential, the surface with 1 CH₃COO on its In atom and 1 F fewer is metastable by about 0.4 eV.", "r²SCAN+rVV10": 6.13, "HSE06-D3(BJ)": 5.76, "rev-vdW-DF2": 4.99, "RPBE": 2.97, "ωB97M-V": 6.25}, {"member": "Cl", "note": "[In with 1 Cl] → [vacancy] + InF₂Cl.", "r²SCAN+rVV10": 6.39, "HSE06-D3(BJ)": 6.02, "rev-vdW-DF2": 5.28, "RPBE": 3.46, "ωB97M-V": 6.43}, {"member": "C₂H₅", "note": "[In with 1 C₂H₅] → [vacancy] + InF₂(C₂H₅). By a learned potential, the surface with 1 C₂H₅ on its In atom and 1 F fewer is metastable by about 1.8 eV.", "r²SCAN+rVV10": 5.02, "HSE06-D3(BJ)": 4.66, "rev-vdW-DF2": 4.0, "RPBE": 2.14, "ωB97M-V": 5.08}, {"member": "H", "note": "[In with 1 H] → [vacancy] + InHF₂. By a learned potential, the surface with 1 H on its In atom and 1 F fewer is metastable by about 2.0 eV.", "r²SCAN+rVV10": 5.07, "HSE06-D3(BJ)": 4.7, "rev-vdW-DF2": 4.12, "RPBE": 2.65, "ωB97M-V": 5.04}, {"member": "HCOO", "note": "[In with 1 HCOO] → [vacancy] + InF₂(HCOO). By a learned potential, the surface with 1 HCOO on its In atom and 1 F fewer is metastable by about 0.5 eV.", "r²SCAN+rVV10": 6.05, "HSE06-D3(BJ)": 5.67, "rev-vdW-DF2": 4.91, "RPBE": 2.97, "ωB97M-V": 6.17}, {"member": "I", "note": "[In with 1 I] → [vacancy] + InF₂I.", "r²SCAN+rVV10": 6.22, "HSE06-D3(BJ)": 5.98, "rev-vdW-DF2": 5.12, "RPBE": 3.21, "ωB97M-V": 6.28}, {"member": "Me₂amd", "note": "[In with 1 Me₂amd] → [vacancy] + InF₂(Me₂amd). By a learned potential, the surface with 1 Me₂amd on its In atom and 1 F fewer is metastable by about 0.5 eV.", "r²SCAN+rVV10": 5.78, "HSE06-D3(BJ)": 5.38, "rev-vdW-DF2": 4.65, "RPBE": 2.13, "ωB97M-V": 5.91}, {"member": "NH₂", "note": "[In with 1 NH₂] → [vacancy] + InF₂(NH₂).", "r²SCAN+rVV10": 6.38, "HSE06-D3(BJ)": 5.99, "rev-vdW-DF2": 5.32, "RPBE": 3.59, "ωB97M-V": 6.42}, {"member": "NMe₂", "note": "[In with 1 NMe₂] → [vacancy] + InF₂(NMe₂).", "r²SCAN+rVV10": 6.23, "HSE06-D3(BJ)": 5.84, "rev-vdW-DF2": 5.13, "RPBE": 3.0, "ωB97M-V": 6.3}, {"member": "OCH₃", "note": "[In with 1 OCH₃] → [vacancy] + InF₂(OCH₃).", "r²SCAN+rVV10": 6.89, "HSE06-D3(BJ)": 6.46, "rev-vdW-DF2": 5.8, "RPBE": 3.93, "ωB97M-V": 6.96}, {"member": "OH", "note": "[In with 1 OH] → [vacancy] + InF₂(OH).", "r²SCAN+rVV10": 6.75, "HSE06-D3(BJ)": 6.29, "rev-vdW-DF2": 5.64, "RPBE": 3.91, "ωB97M-V": 6.8}, {"member": "OiPr", "note": "[In with 1 OiPr] → [vacancy] + InF₂(OiPr).", "r²SCAN+rVV10": 6.98, "HSE06-D3(BJ)": 6.59, "rev-vdW-DF2": 5.86, "RPBE": 3.74, "ωB97M-V": 7.1}, {"member": "acac", "note": "[In with 1 acac] → [vacancy] + InF₂(acac). With 1 acac, 1 of the surface's own F has gone to a new site, and that state's energy includes this, on which the methods can differ much.", "r²SCAN+rVV10": 6.02, "HSE06-D3(BJ)": 5.64, "rev-vdW-DF2": 4.91, "RPBE": 2.51, "ωB97M-V": 6.1}, {"member": "dmae", "note": "[In with 1 dmae] → [vacancy] + InF₂(dmae).", "r²SCAN+rVV10": 6.46, "HSE06-D3(BJ)": 6.05, "rev-vdW-DF2": 5.36, "RPBE": 2.94, "ωB97M-V": 6.58}, {"member": "hfac", "note": "[In with 1 hfac] → [vacancy] + InF₂(hfac). With 1 hfac, 1 of the surface's own F has gone to a new site, and that state's energy includes this, on which the methods can differ much. By a learned potential, the surface with 1 hfac on its In atom and 1 F fewer is metastable by about 0.2 eV.", "r²SCAN+rVV10": 6.02, "HSE06-D3(BJ)": 5.56, "rev-vdW-DF2": 4.8, "RPBE": 2.31, "ωB97M-V": 6.08}, {"member": "tfac", "note": "[In with 1 tfac] → [vacancy] + InF₂(tfac). With 1 tfac, 1 of the surface's own F has gone to a new site, and that state's energy includes this, on which the methods can differ much.", "r²SCAN+rVV10": 6.07, "HSE06-D3(BJ)": 5.66, "rev-vdW-DF2": 4.9, "RPBE": 2.47, "ωB97M-V": 6.14}], "agreement": {"margin": 0.03, "all methods but RPBE": {"on_each_member's_sign": {"agree": 18, "disagree": 0}, "on_each_pair's_order": {"agree": 137, "disagree": 1, "too_close_to_tell": 15}}, "all methods": {"on_each_member's_sign": {"agree": 18, "disagree": 0}, "on_each_pair's_order": {"agree": 119, "disagree": 15, "too_close_to_tell": 19}}, "HSE06-D3(BJ) against r²SCAN+rVV10": {"on_each_member's_sign": {"agree": 18, "disagree": 0}, "on_each_pair's_order": {"agree": 140, "disagree": 0, "too_close_to_tell": 13}, "mean_difference": -0.384, "mean_absolute_difference_as_percent_of_the_mean_size": 6.3, "mean_absolute_difference_in_changes_between_members_as_percent_of_their_mean_size": 7.9}, "rev-vdW-DF2 against r²SCAN+rVV10": {"on_each_member's_sign": {"agree": 18, "disagree": 0}, "on_each_pair's_order": {"agree": 145, "disagree": 0, "too_close_to_tell": 8}, "mean_difference": -1.1, "mean_absolute_difference_as_percent_of_the_mean_size": 18.0, "mean_absolute_difference_in_changes_between_members_as_percent_of_their_mean_size": 10.1}, "ωB97M-V against r²SCAN+rVV10": {"on_each_member's_sign": {"agree": 18, "disagree": 0}, "on_each_pair's_order": {"agree": 143, "disagree": 1, "too_close_to_tell": 9}, "mean_difference": 0.0711, "mean_absolute_difference_as_percent_of_the_mean_size": 1.2, "mean_absolute_difference_in_changes_between_members_as_percent_of_their_mean_size": 6.7}, "RPBE against r²SCAN+rVV10": {"on_each_member's_sign": {"agree": 18, "disagree": 0}, "on_each_pair's_order": {"agree": 126, "disagree": 13, "too_close_to_tell": 14}, "mean_difference": -3.12, "mean_absolute_difference_as_percent_of_the_mean_size": 51.2, "mean_absolute_difference_in_changes_between_members_as_percent_of_their_mean_size": 63.9}}}, {"quantity": "the energy of the whole removal from this site, in eV", "methods_and_checks": ["A model of a step in thermal atomic layer etching. Materials and reagents are varied systematically, so this pair needn't be a known or workable etch. Each value is the energy of its equation's right side less the left, so a large positive one is a very unfavourable step. What isn't in square brackets is a gas. Each gas is the one written molecule, though some would condense or form dimers, as those of Al and Ga do strongly. Plane-wave PAW DFT, with no zero-point terms. Learned potentials proposed the structures, r²SCAN+rVV10 converged them, and any other method is a single point on those. RPBE has no dispersion term, so can put a state that dispersion binds, as it does a large adsorbed molecule, far too high. This sort missed our check against the temperatures at which chlorosilanes and TiCl₄ begin to etch fluoride powders, which tests only an order. Over 17 cases, the energy of an atom's whole removal from one flat face in r²SCAN+rVV10 put 28 of 38 like pairs (74%) in the measured order, where the mark was 75% and chance gives 50%. Those cases rest on seven slabs, and no other ligand or sort of surface was tested. With two or more ligands on the atom, one search alone can miss a far lower form. "], "members": [{"member": "Br", "note": "[surface] + HBr → [vacancy] + InF₂Br + HF.", "r²SCAN+rVV10": 5.76, "HSE06-D3(BJ)": 5.19, "rev-vdW-DF2": 4.68, "RPBE": 3.05, "ωB97M-V": 5.77}, {"member": "CH₃", "note": "[surface] + CH₄ → [vacancy] + InF₂(CH₃) + HF.", "r²SCAN+rVV10": 7.07, "HSE06-D3(BJ)": 6.46, "rev-vdW-DF2": 5.87, "RPBE": 4.27, "ωB97M-V": 7.02}, {"member": "CH₃COO", "note": "[surface] + CH₃COOH → [vacancy] + InF₂(CH₃COO) + HF.", "r²SCAN+rVV10": 5.94, "HSE06-D3(BJ)": 5.49, "rev-vdW-DF2": 4.92, "RPBE": 3.4, "ωB97M-V": 5.99}, {"member": "Cl", "note": "[surface] + HCl → [vacancy] + InF₂Cl + HF.", "r²SCAN+rVV10": 6.0, "HSE06-D3(BJ)": 5.44, "rev-vdW-DF2": 4.92, "RPBE": 3.28, "ωB97M-V": 6.01}, {"member": "C₂H₅", "note": "[surface] + C₂H₆ → [vacancy] + InF₂(C₂H₅) + HF.", "r²SCAN+rVV10": 7.1, "HSE06-D3(BJ)": 6.5, "rev-vdW-DF2": 5.89, "RPBE": 4.32, "ωB97M-V": 7.08}, {"member": "H", "note": "[surface] + H₂ → [vacancy] + InHF₂ + HF.", "r²SCAN+rVV10": 6.73, "HSE06-D3(BJ)": 6.09, "rev-vdW-DF2": 5.58, "RPBE": 3.91, "ωB97M-V": 6.65}, {"member": "HCOO", "note": "[surface] + HCOOH → [vacancy] + InF₂(HCOO) + HF.", "r²SCAN+rVV10": 6.01, "HSE06-D3(BJ)": 5.57, "rev-vdW-DF2": 4.98, "RPBE": 3.45, "ωB97M-V": 6.06}, {"member": "I", "note": "[surface] + HI → [vacancy] + InF₂I + HF.", "r²SCAN+rVV10": 5.59, "HSE06-D3(BJ)": 5.01, "rev-vdW-DF2": 4.52, "RPBE": 2.89, "ωB97M-V": 5.62}, {"member": "Me₂amd", "note": "[surface] + H(Me₂amd) → [vacancy] + InF₂(Me₂amd) + HF.", "r²SCAN+rVV10": 5.88, "HSE06-D3(BJ)": 5.36, "rev-vdW-DF2": 4.83, "RPBE": 3.37, "ωB97M-V": 5.91}, {"member": "NH₂", "note": "[surface] + NH₃ → [vacancy] + InF₂(NH₂) + HF.", "r²SCAN+rVV10": 6.99, "HSE06-D3(BJ)": 6.43, "rev-vdW-DF2": 5.82, "RPBE": 4.22, "ωB97M-V": 6.97}, {"member": "NMe₂", "note": "[surface] + HNMe₂ → [vacancy] + InF₂(NMe₂) + HF.", "r²SCAN+rVV10": 7.03, "HSE06-D3(BJ)": 6.49, "rev-vdW-DF2": 5.84, "RPBE": 4.32, "ωB97M-V": 7.05}, {"member": "OCH₃", "note": "[surface] + CH₃OH → [vacancy] + InF₂(OCH₃) + HF.", "r²SCAN+rVV10": 6.94, "HSE06-D3(BJ)": 6.45, "rev-vdW-DF2": 5.77, "RPBE": 4.19, "ωB97M-V": 6.98}, {"member": "OH", "note": "[surface] + H₂O → [vacancy] + InF₂(OH) + HF.", "r²SCAN+rVV10": 6.89, "HSE06-D3(BJ)": 6.38, "rev-vdW-DF2": 5.74, "RPBE": 4.12, "ωB97M-V": 6.91}, {"member": "OiPr", "note": "[surface] + iPrOH → [vacancy] + InF₂(OiPr) + HF.", "r²SCAN+rVV10": 6.78, "HSE06-D3(BJ)": 6.32, "rev-vdW-DF2": 5.65, "RPBE": 4.15, "ωB97M-V": 6.86}, {"member": "acac", "note": "[surface] + Hacac → [vacancy] + InF₂(acac) + HF.", "r²SCAN+rVV10": 5.7, "HSE06-D3(BJ)": 5.22, "rev-vdW-DF2": 4.75, "RPBE": 3.25, "ωB97M-V": 5.68}, {"member": "dmae", "note": "[surface] + Hdmae → [vacancy] + InF₂(dmae) + HF.", "r²SCAN+rVV10": 5.74, "HSE06-D3(BJ)": 5.31, "rev-vdW-DF2": 4.73, "RPBE": 3.38, "ωB97M-V": 5.79}, {"member": "hfac", "note": "[surface] + Hhfac → [vacancy] + InF₂(hfac) + HF.", "r²SCAN+rVV10": 5.84, "HSE06-D3(BJ)": 5.38, "rev-vdW-DF2": 4.89, "RPBE": 3.39, "ωB97M-V": 5.86}, {"member": "tfac", "note": "[surface] + Htfac → [vacancy] + InF₂(tfac) + HF.", "r²SCAN+rVV10": 5.81, "HSE06-D3(BJ)": 5.33, "rev-vdW-DF2": 4.86, "RPBE": 3.37, "ωB97M-V": 5.79}], "agreement": {"margin": 0.03, "all methods but RPBE": {"on_each_member's_sign": {"agree": 18, "disagree": 0}, "on_each_pair's_order": {"agree": 133, "disagree": 3, "too_close_to_tell": 17}}, "all methods": {"on_each_member's_sign": {"agree": 18, "disagree": 0}, "on_each_pair's_order": {"agree": 123, "disagree": 8, "too_close_to_tell": 22}}, "HSE06-D3(BJ) against r²SCAN+rVV10": {"on_each_member's_sign": {"agree": 18, "disagree": 0}, "on_each_pair's_order": {"agree": 139, "disagree": 1, "too_close_to_tell": 13}, "mean_difference": -0.521, "mean_absolute_difference_as_percent_of_the_mean_size": 8.2, "mean_absolute_difference_in_changes_between_members_as_percent_of_their_mean_size": 11.4}, "rev-vdW-DF2 against r²SCAN+rVV10": {"on_each_member's_sign": {"agree": 18, "disagree": 0}, "on_each_pair's_order": {"agree": 139, "disagree": 2, "too_close_to_tell": 12}, "mean_difference": -1.09, "mean_absolute_difference_as_percent_of_the_mean_size": 17.2, "mean_absolute_difference_in_changes_between_members_as_percent_of_their_mean_size": 15.8}, "ωB97M-V against r²SCAN+rVV10": {"on_each_member's_sign": {"agree": 18, "disagree": 0}, "on_each_pair's_order": {"agree": 143, "disagree": 0, "too_close_to_tell": 10}, "mean_difference": 0.0111, "mean_absolute_difference_as_percent_of_the_mean_size": 0.5, "mean_absolute_difference_in_changes_between_members_as_percent_of_their_mean_size": 6.9}, "RPBE against r²SCAN+rVV10": {"on_each_member's_sign": {"agree": 18, "disagree": 0}, "on_each_pair's_order": {"agree": 129, "disagree": 7, "too_close_to_tell": 17}, "mean_difference": -2.64, "mean_absolute_difference_as_percent_of_the_mean_size": 41.7, "mean_absolute_difference_in_changes_between_members_as_percent_of_their_mean_size": 25.7}}}]}